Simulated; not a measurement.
{"formula": "CoNiZnGa", "space_group": "F-43m", "property": "orbital make-up of the electronic states", "method": {"name": "r²SCAN, with Löwdin's projections of the states", "program": "our DFT code", "known_error": "In our tests on 61 crystals, our DFT code and VASP agreed within 0.05 eV on a centre and 1 point on a share nine times in ten, but another choice of orbitals often changes a share by 10 to 60% of itself, and typically moves a centre by 0.1 eV, or by 0.3 for an early metal's d and 0.7 for a metal's p."}, "notes": ["Our DFT code projects the states on free atoms' orbitals, made orthogonal by Löwdin's method, and our own script averages over energy, so counts and shares are approximate.", "A shell's centre is the mean energy of the middle 80% of its filled states, over all its element's atoms, and its marks are the means around their 10% and 90% points. Its count includes its share of the bonds, so a formally empty shell has one too.", "In our tests against measurement (in arXiv:1505.05245 and arXiv:2007.11150), r²SCAN put the d states of Zn and Cd 1.6 to 3.2 eV too high.", "Energies are from the Fermi level, and states are counted down to −12 eV, or −17 for Zn 3d, Ga 4s and Ga 4p. A shell may have gaps between its marks, so its centre is a mean and needn't be a level. Weight in a distant band can pull a mark far out, and the centre too.", "Densities of states are of both spins, and are converged to about 5%, except beside narrow peaks and in dips. Those at the Fermi level are averaged over about 0.1 eV, so beside a steep edge they take in its tail.", "The rest of the states lies in shells that aren't named, such as most elements' outer s, or in no orbital, as between the atoms. Most metals' empty p shells aren't projected on, so their neighbours' counts and shares take in part of that weight.", "The remaining notes are on the crystal's structure and ground state.", "r²SCAN puts the magnetic metals Cr, Fe and Co too low in energy beside many of their compounds, so one that has been made can seem unstable, most of all where that element is among its competing phases.", "r²SCAN can give a metal moments that are too large, or that the real one lacks, and can choose the wrong order."], "values": {"filled_shells": {"Co 3d": {"electrons_per_atom": 8.0, "centre_eV": -1.98, "lower_mark_eV": -3.9, "upper_mark_eV": -0.7}, "Ni 3d": {"electrons_per_atom": 9.0, "centre_eV": -2.0, "lower_mark_eV": -3.7, "upper_mark_eV": -1.0}, "Zn 3d": {"electrons_per_atom": 9.9, "centre_eV": -7.52, "lower_mark_eV": -7.8, "upper_mark_eV": -6.8}, "Ga 4s": {"electrons_per_atom": 1.3, "centre_eV": -7.63, "lower_mark_eV": -10.0, "upper_mark_eV": -3.8}, "Ga 4p": {"electrons_per_atom": 2.9, "centre_eV": -4.14, "lower_mark_eV": -7.9, "upper_mark_eV": -1.2}}, "states_at_the_fermi_level_per_eV_per_atom": 0.27, "mean_states_per_eV_per_atom_in_ranges_from_the_fermi_level": {"−1.5 to 0 eV": 1.04, "−0.3 to 0 eV": 0.31, "0 to 0.3 eV": 0.26, "0 to 1.5 eV": 0.4}, "shares_at_the_fermi_level_percent": {"Co 3d": 36, "Ni 3d": 26, "Ga 4p": 20, "Ga 4s": 2, "Zn 3d": 1, "the rest": 15}, "states_at_the_fermi_level_per_eV_per_atom_of_its_element": {"Co 3d": 0.39, "Ni 3d": 0.28, "Zn 3d": 0.014, "Ga 4s": 0.026, "Ga 4p": 0.21}}, "structure": {"cell": {"a": 5.734}, "sites": [["Co", "4a", 0, 0, 0], ["Ni", "4b", 0.5, 0.5, 0.5], ["Zn", "4c", 0.25, 0.25, 0.25], ["Ga", "4d", 0.75, 0.75, 0.75]], "relaxed_in": "r²SCAN", "starting_structure": "a calculated one from the Open Quantum Materials Database"}, "ground_state": {"method": "r²SCAN", "program": "our DFT code", "energy_above_hull_meV_per_atom": 8, "magnetic_order": "antiferromagnetic"}, "notes_on_the_results": {"notes": ["Within 1.5 eV of the Fermi level the density of states, per eV and atom and averaged over about 0.1 eV, is highest (1.83) at the lower end of that range. Within 1.5 eV of the Fermi level it is lowest (0.26) at +0.30 eV."]}, "run_times": {"this_property": ["Our DFT code, r²SCAN single point with density of states (8 atoms, 486 k-points, 3,072-point k-mesh for the density of states, spin-polarised): 61 s on 16 vCPUs (AMD EPYC)."]}}